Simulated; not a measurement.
{"material": "amorphous SiO₂/largely crystalline HfO₂ with an oxide layer of 75% Dy and 25% Tl", "family": "dipole layers between amorphous silica and largely crystalline hafnia", "design": {"dopant": "Tl", "codopant": "Dy", "share": 75}, "added_cations_1e14_per_cm2": {"Dy": 5.44, "Tl": 1.81}, "method": "Learned potentials made this structure. NEP89 quenched the two films, and PET-MAD relaxed them, and then, with every mass set to 25 u, melted the middle of the stack at 5000 K, held it at 3200 K for 4.5 ps, cooled it to 1400 K in 9 ps and then to 100 K, and relaxed it. r²SCAN in our DFT code at 500 eV (PAW, Γ point, dipole correction) then relaxed it for up to 12 steps, towards 0.12 eV/Å. Atoms tagged 0 stayed where the potentials put them, and those tagged 2 moved as one body. The undoped stacks' and crystalline oxides' values were calculated beforehand in our DFT code, with the same PAW files. A threshold shift is the vacuum step of a blank, which is the same stack with a layer of HfO₂, less this stack's. The learned potential is poor for open 4f shells, so it melted Y in place of Dy, and only the DFT relaxation tells the two apart. There Dy is trivalent, with its 4f electrons held in the core, so their levels are left out of the gap.", "check_against_measurements": "This method missed its check: for six elements, differences between mean shifts were 0.32 V off, where 0.25 was allowed and predicting no change gives 0.44. That supports a large change's direction, and not its size. The other quantities are unchecked. Measured with Dy alone, in other stacks: about −0.25 V from a 1 nm cap, of which an unknown share reached the interface (Van Elshocht et al., Journal of Vacuum Science and Technology B 27, 209, 2009). No measured shift was compared for Tl.", "limits": "There is no silicon channel, gate metal or fixed charge, and the layer was put at the interface by hand. The potentials have no explicit long-range electrostatics. PET-MAD's energies favour large dipoles more than r²SCAN's do, so it probably exaggerates differences between layers. The slab's free faces can set its gap. The melt's height is fixed by an assumed volume for each oxide, which the added thickness mostly repeats.", "note": "This is one small glass. Its step scatters from glass to glass by 0.6 to 1.2 V, depending on the layer, so only the mean of many is a prediction. A state's shares are as our DFT code divides it among the atoms, and another division would give other shares.", "caution": "Some of these results are doubtful; see the notes after them.", "zero_of_the_shifts": "The blank only adds HfO₂ to HfO₂, which should shift nothing, yet its vacuum step lies 0.26 ± 0.05 V from that of the stack with no layer, for an unknown cause. So the zero of these shifts is unsure by about that much, and those from the blank were mostly more negative than the measured ones.", "threshold_shift_of_all_cells_V": {"mean": -0.504, "standard_error": 0.078, "cells": 124, "mean_from_the_stack_with_no_layer": -0.222}, "r2SCAN": {"vacuum_step_hafnia_less_silica_eV": -1.017, "slab_gap_eV": 3.903, "highest_filled_state_shares": {"O": 0.59, "Si": 0.01, "Hf": 0.04, "Dy": 0.02, "Tl": 0.34}, "lowest_empty_state_shares": {"O": 0.39, "Si": 0.0, "Hf": 0.6, "Dy": 0.0, "Tl": 0.0}, "threshold_shift_V": -0.986, "largest_force_left_eV_per_angstrom": 0.078, "dopants": {"Dy": {"effective_coordination_number": 5.05, "oxygen_bond_angstrom": 2.256, "share_of_its_oxygens_on_Si": 0.42, "share_of_its_oxygens_on_Hf": 0.62}, "Tl": {"effective_coordination_number": 4.33, "oxygen_bond_angstrom": 2.658, "share_of_its_oxygens_on_Si": 0.64, "share_of_its_oxygens_on_Hf": 0.36}}, "Si_O_Si_bridges": 41, "oxygens_on_one_Si": 14, "O_O_bonds": 0}, "structure_from_the_learned_potentials": {"cell_angstrom": [10.5, 10.5, 30.0], "elements": "O O Si O Si Si Si O O O O Si O O O O O O O Si O Si O Si O Si Si O O Si O Si O O O O O Si O O Si O Si Si O O Si O O O O Si Si O O O Si O Si O O O O O O O O Si O Si Si O Hf O O Hf O Hf O O Hf O Hf O O O O O Hf Hf O O Hf O O O O Hf O O Hf O O O O O O O Hf Hf O O O O Hf O Hf O Hf Hf O O Hf Hf Hf O O Hf O O Hf O Hf O O O O Hf O Hf O O O O Dy Dy O O Dy Dy O Dy Tl Dy O O O O O O O Tl", "tags": "011100011011011010010101011011011011110001000101111110110001100010011101221111111222212112211211212112111122122121222221122211212222211122112121111111111111111111", "positions_angstrom": [[1.367, 3.552, 9.255], [0.971, 4.629, 11.538], [6.806, 4.988, 9.772], [4.527, 3.963, 11.527], [2.68, 0.043, 7.46], [1.785, 3.06, 7.759], [7.221, 2.867, 6.144], [3.816, 9.98, 13.01], [9.024, 9.117, 11.232], [1.906, 1.447, 7.692], [6.39, 9.66, 11.656], [2.836, 8.926, 12.209], [5.672, 4.278, 8.847], [1.112, 0.999, 14.909], [4.49, 5.731, 13.446], [3.459, 10.0, 8.806], [3.87, 2.675, 13.765], [0.466, 3.497, 6.833], [2.461, 7.602, 8.785], [2.821, 4.045, 17.273], [6.526, 1.433, 5.742], [1.512, 6.214, 18.797], [8.234, 2.994, 7.496], [7.714, 10.022, 10.755], [9.153, 5.465, 6.766], [5.33, 5.195, 12.179], [9.27, 1.657, 12.086], [6.089, 9.77, 6.976], [8.169, 1.036, 11.062], [5.367, 0.039, 12.619], [8.081, 5.749, 9.084], [0.133, 8.784, 11.072], [10.472, 2.207, 11.147], [5.876, 3.805, 6.356], [6.166, 2.355, 15.934], [0.232, 7.196, 11.43], [5.992, 5.954, 10.884], [1.216, 3.19, 10.831], [10.291, 7.312, 8.079], [7.688, 7.738, 7.554], [4.943, 3.433, 7.667], [9.633, 0.591, 13.215], [8.811, 6.591, 7.887], [9.366, 3.856, 6.613], [3.839, 0.305, 6.312], [3.746, 8.562, 10.914], [5.399, 0.698, 6.709], [2.513, 2.412, 11.418], [9.073, 5.469, 12.39], [6.641, 4.613, 13.053], [1.33, 9.519, 11.927], [0.175, 5.814, 12.304], [8.034, 4.242, 12.26], [5.242, 8.067, 8.766], [7.576, 3.927, 10.74], [2.64, 2.545, 16.79], [3.756, 8.474, 9.338], [8.5, 3.417, 5.224], [6.584, 8.789, 8.144], [4.998, 1.39, 11.776], [0.782, 5.872, 13.803], [1.533, 9.385, 7.163], [3.312, 3.668, 7.457], [7.314, 9.8, 9.193], [4.704, 6.6, 17.647], [0.505, 9.265, 9.556], [5.182, 1.82, 7.899], [10.096, 0.464, 14.816], [8.646, 2.92, 12.908], [3.95, 2.578, 12.148], [1.046, 8.33, 8.342], [10.077, 9.358, 15.08], [8.448, 9.671, 23.242], [4.95, 0.607, 24.769], [8.442, 6.979, 20.819], [10.109, 8.164, 20.632], [10.275, 1.228, 19.44], [6.823, 6.984, 16.932], [0.143, 6.302, 19.735], [4.912, 9.473, 21.131], [10.045, 2.897, 20.478], [10.196, 5.539, 22.96], [1.444, 4.42, 23.246], [3.198, 0.283, 22.957], [3.197, 5.531, 22.951], [2.674, 7.526, 12.898], [10.198, 0.288, 22.949], [6.723, 4.278, 19.061], [2.66, 6.283, 14.376], [6.698, 7.007, 24.342], [1.446, 0.605, 24.77], [5.044, 6.962, 20.809], [3.836, 8.322, 16.942], [1.444, 3.048, 24.72], [1.419, 3.676, 20.928], [1.457, 8.971, 21.036], [4.943, 3.049, 24.724], [8.561, 5.555, 19.311], [3.196, 3.005, 22.764], [6.722, 9.508, 19.167], [6.724, 3.025, 20.677], [8.445, 5.859, 24.776], [1.534, 4.867, 17.869], [9.384, 3.75, 18.759], [8.882, 6.375, 17.503], [6.793, 6.759, 18.997], [10.197, 8.262, 22.763], [6.697, 8.26, 22.759], [6.714, 8.156, 20.627], [10.198, 7.009, 24.348], [4.948, 5.858, 24.765], [4.925, 4.288, 21.093], [10.198, 3.012, 22.762], [7.924, 8.66, 16.528], [3.198, 7.004, 24.338], [3.198, 8.257, 22.755], [10.199, 1.756, 24.344], [6.699, 0.288, 22.952], [6.698, 1.754, 24.347], [3.33, 8.159, 20.662], [8.484, 9.488, 21.14], [8.449, 0.606, 24.77], [1.447, 9.671, 23.241], [3.198, 1.754, 24.348], [5.021, 5.569, 19.355], [2.856, 1.295, 19.634], [8.447, 8.301, 24.715], [3.294, 2.927, 20.531], [4.947, 8.299, 24.713], [8.45, 3.047, 24.717], [4.947, 4.416, 23.245], [6.698, 5.535, 22.954], [8.448, 4.423, 23.247], [7.29, 1.277, 18.146], [8.229, 1.711, 20.784], [8.498, 4.27, 21.133], [1.45, 8.299, 24.714], [4.949, 9.67, 23.241], [5.179, 1.841, 20.537], [8.466, 0.218, 19.412], [1.45, 5.858, 24.771], [9.705, 9.106, 18.899], [6.692, 3.009, 22.766], [3.373, 4.866, 15.93], [7.984, 2.968, 16.935], [10.064, 8.176, 16.91], [3.632, 8.959, 18.883], [2.816, 6.295, 19.804], [5.359, 4.083, 15.054], [3.159, 1.154, 15.247], [1.509, 7.524, 17.881], [4.831, 0.283, 19.107], [1.404, 0.326, 18.026], [6.627, 10.494, 16.086], [5.543, 8.227, 15.908], [2.571, 7.805, 15.535], [6.082, 0.186, 14.025], [4.376, 10.408, 16.779], [6.896, 5.152, 16.104], [3.79, 3.974, 18.652], [8.979, 1.239, 15.769], [8.123, 8.233, 13.819]]}, "structure_after_r2SCAN": {"cell_angstrom": [10.5, 10.5, 30.0], "elements": "O O Si O Si Si Si O O O O Si O O O O O O O Si O Si O Si O Si Si O O Si O Si O O O O O Si O O Si O Si Si O O Si O O O O Si Si O O O Si O Si O O O O O O O O Si O Si Si O Hf O O Hf O Hf O O Hf O Hf O O O O O Hf Hf O O Hf O O O O Hf O O Hf O O O O O O O Hf Hf O O O O Hf O Hf O Hf Hf O O Hf Hf Hf O O Hf O O Hf O Hf O O O O Hf O Hf O O O O Dy Dy O O Dy Dy O Dy Tl Dy O O O O O O O Tl", "tags": "011100011011011010010101011011011011110001000101111110110001100010011101221111111222212112211211212112111122122121222221122211212222211122112121111111111111111111", "positions_angstrom": [[1.367, 3.552, 9.255], [0.971, 4.638, 11.54], [6.809, 4.986, 9.776], [4.556, 3.941, 11.525], [2.68, 0.043, 7.46], [1.785, 3.06, 7.759], [7.221, 2.867, 6.144], [3.826, 9.934, 13.023], [9.026, 9.119, 11.217], [1.906, 1.447, 7.692], [6.394, 9.655, 11.664], [2.841, 8.903, 12.205], [5.672, 4.278, 8.847], [1.144, 1.059, 14.862], [4.496, 5.73, 13.433], [3.459, 10.0, 8.806], [3.899, 2.676, 13.772], [0.466, 3.497, 6.833], [2.461, 7.602, 8.785], [2.894, 4.075, 17.269], [6.526, 1.433, 5.742], [1.606, 6.257, 18.77], [8.234, 2.994, 7.496], [7.711, 10.02, 10.758], [9.153, 5.465, 6.766], [5.335, 5.186, 12.173], [9.271, 1.655, 12.08], [6.089, 9.77, 6.976], [8.166, 1.035, 11.06], [5.363, 0.024, 12.627], [8.081, 5.749, 9.084], [0.132, 8.78, 11.072], [10.464, 2.218, 11.138], [5.876, 3.805, 6.356], [6.226, 2.396, 15.94], [0.219, 7.188, 11.419], [5.995, 5.95, 10.881], [1.212, 3.199, 10.837], [10.291, 7.312, 8.079], [7.688, 7.738, 7.554], [4.943, 3.433, 7.667], [9.648, 0.588, 13.205], [8.811, 6.591, 7.887], [9.366, 3.856, 6.613], [3.839, 0.305, 6.312], [3.76, 8.571, 10.908], [5.399, 0.698, 6.709], [2.508, 2.429, 11.433], [9.08, 5.462, 12.402], [6.648, 4.607, 13.052], [1.336, 9.5, 11.927], [0.181, 5.819, 12.315], [8.042, 4.239, 12.259], [5.242, 8.067, 8.766], [7.586, 3.928, 10.737], [2.687, 2.578, 16.779], [3.756, 8.474, 9.338], [8.5, 3.417, 5.224], [6.584, 8.789, 8.144], [4.962, 1.356, 11.766], [0.786, 5.893, 13.816], [1.533, 9.385, 7.163], [3.312, 3.668, 7.457], [7.314, 9.8, 9.193], [4.777, 6.644, 17.644], [0.505, 9.265, 9.556], [5.182, 1.82, 7.899], [10.14, 0.493, 14.802], [8.641, 2.911, 12.904], [3.952, 2.57, 12.156], [1.046, 8.33, 8.342], [10.155, 9.39, 15.08], [8.534, 9.703, 23.238], [5.036, 0.638, 24.766], [8.532, 7.013, 20.812], [10.192, 8.206, 20.631], [10.361, 1.252, 19.447], [6.893, 7.026, 16.933], [0.234, 6.373, 19.694], [4.995, 9.507, 21.119], [10.123, 2.926, 20.47], [10.281, 5.571, 22.957], [1.529, 4.452, 23.242], [3.284, 0.315, 22.954], [3.282, 5.562, 22.948], [2.665, 7.474, 12.834], [10.284, 0.32, 22.946], [6.807, 4.294, 19.038], [2.683, 6.298, 14.365], [6.784, 7.038, 24.339], [1.532, 0.637, 24.767], [5.126, 6.994, 20.802], [3.894, 8.357, 16.941], [1.529, 3.079, 24.717], [1.502, 3.699, 20.917], [1.541, 8.995, 21.025], [5.028, 3.08, 24.72], [8.642, 5.589, 19.305], [3.281, 3.036, 22.76], [6.808, 9.519, 19.162], [6.8, 3.059, 20.676], [8.531, 5.89, 24.773], [1.611, 4.887, 17.877], [9.474, 3.785, 18.759], [8.942, 6.416, 17.492], [6.871, 6.778, 19.0], [10.282, 8.293, 22.76], [6.782, 8.292, 22.756], [6.797, 8.179, 20.627], [10.283, 7.041, 24.345], [5.033, 5.889, 24.762], [5.011, 4.329, 21.08], [10.284, 3.044, 22.759], [8.002, 8.701, 16.516], [3.284, 7.035, 24.335], [3.283, 8.288, 22.752], [10.284, 1.787, 24.34], [6.784, 0.319, 22.949], [6.784, 1.785, 24.344], [3.418, 8.19, 20.661], [8.572, 9.527, 21.13], [8.534, 0.637, 24.766], [1.533, 9.702, 23.238], [3.283, 1.785, 24.345], [5.104, 5.6, 19.348], [2.939, 1.344, 19.607], [8.532, 8.332, 24.712], [3.379, 2.959, 20.526], [5.032, 8.33, 24.71], [8.535, 3.079, 24.714], [5.032, 4.447, 23.242], [6.784, 5.566, 22.95], [8.533, 4.454, 23.244], [7.352, 1.285, 18.127], [8.298, 1.742, 20.766], [8.575, 4.307, 21.122], [1.535, 8.331, 24.711], [5.034, 9.701, 23.238], [5.257, 1.878, 20.543], [8.546, 0.25, 19.405], [1.535, 5.89, 24.768], [9.798, 9.14, 18.887], [6.778, 3.04, 22.763], [3.438, 4.899, 15.93], [8.035, 2.989, 16.943], [10.132, 8.213, 16.914], [3.7, 8.995, 18.885], [2.897, 6.334, 19.789], [5.408, 4.112, 15.055], [3.189, 1.168, 15.265], [1.639, 7.533, 17.8], [4.924, 0.311, 19.106], [1.492, 0.374, 18.026], [6.669, 10.528, 16.085], [5.618, 8.294, 15.93], [2.696, 7.858, 15.461], [6.077, 0.215, 14.026], [4.442, 10.455, 16.791], [6.943, 5.213, 16.076], [3.879, 4.002, 18.628], [9.024, 1.258, 15.757], [8.198, 8.235, 13.841]]}, "notes_on_the_results": {"known_limit": "Where our DFT code holds a lanthanide's 4f shell in the core, it uses pslibrary's PAW files with an added f projector. That projector was set by agreement with VASP, so a repeat in VASP isn't wholly independent. "}, "run_times": ["melt and quench of 2 cells with the learned potential PET-MAD, 64 runs (162 atoms): 2,609 to 7,715 s each on 4 vCPUs (AMD EPYC, Intel Xeon).", "r²SCAN relaxation in our DFT code, 124 runs (162 atoms): 99 to 851 s each on 16 vCPUs (AMD EPYC, Intel Xeon).", "HSE06 single point in our DFT code, 4 runs (162 atoms): 441 to 795 s each on 16 vCPUs (AMD EPYC, Intel Xeon)."]}